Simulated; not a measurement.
{"formula": "CrSi4O10", "space_group": "P-1", "property": "electric field gradients and quadrupole couplings", "method": {"name": "r²SCAN+U (U = 1 eV on Cr)", "program": "dft", "known_error": "In our tests on 74 crystals, none a known magnet or with a U, 83 quadrupole couplings lay typically 10% from the measured ones, but small ones can be far off, and in four salts with nearly degenerate d orbitals Fe's Mössbauer splittings were mostly 1.6 to 3 times too large."}, "notes": ["The gradients are for atoms at rest. Vzz is the tensor's principal value of largest size. A coupling is the size of eQVzz/h, for the isotope's tabulated quadrupole moment Q (Stone, IAEA, INDC(NDS)-0833, 2021). A site's number counts its element's sites in the structure's order.", "The gradients are those of the magnetic state, whose order, uneven filling of the orbitals or slight distortion can give a site a gradient or an asymmetry that the structure's symmetry forbids. Where it makes a site's atoms differ, the largest is given. An NQR line leaves out the hyperfine field of that order, which would split it.", "The remaining notes are on the crystal's structure and ground state.", "In our tests on oxides, the gap in r²SCAN with a U missed measured ones by 0.5 eV on average, and was about as often too wide as too narrow.", "r²SCAN+U can choose the wrong magnetic order, or give one to a crystal that really has none."], "caution": "Some of these results are doubtful; see the notes after them.", "structure": {"cell": {"a": 7.128, "b": 8.086, "c": 9.506, "alpha": 109, "beta": 102.5, "gamma": 108.19}, "sites": [["Cr", "2i", 0.2195, 0.1769, 0.0865], ["Si", "2i", 0.0985, 0.8991, 0.2625], ["Si", "2i", 0.2709, 0.6011, 0.2513], ["Si", "2i", 0.3318, 0.1194, 0.7721], ["Si", "2i", 0.4737, 0.7994, 0.611], ["O", "2i", 0.0684, 0.9657, 0.1141], ["O", "2i", 0.1039, 0.1105, 0.6863], ["O", "2i", 0.106, 0.6918, 0.2054], ["O", "2i", 0.1519, 0.3742, 0.1317], ["O", "2i", 0.3189, 0.055, 0.4036], ["O", "2i", 0.3236, 0.6352, 0.4352], ["O", "2i", 0.3456, 0.9207, 0.6803], ["O", "2i", 0.3591, 0.1517, 0.9559], ["O", "2i", 0.4451, 0.287, 0.2709], ["O", "2i", 0.4843, 0.6996, 0.2217]], "relaxed_in": "r²SCAN+U (U = 1 eV on Cr)", "starting_structure": "a calculated one from the Alexandria database"}, "values": {"sites": {"Cr": {"Vzz_1e21_V_per_m2": -7.07, "asymmetry": 0.14, "isotope": "53Cr", "quadrupole_coupling_size_MHz": 25.6, "highest_NQR_line_MHz": 12.9}, "Si1": {"Vzz_1e21_V_per_m2": 2.56, "asymmetry": 0.56}, "Si2": {"Vzz_1e21_V_per_m2": -0.91, "asymmetry": 0.66}, "Si3": {"Vzz_1e21_V_per_m2": -1.09, "asymmetry": 0.89}, "Si4": {"Vzz_1e21_V_per_m2": -2.27, "asymmetry": 0.68}, "O1": {"Vzz_1e21_V_per_m2": 6.08, "asymmetry": 0.85, "Vzz_axis": "at 24° to its shortest bond (to Si)", "isotope": "17O", "quadrupole_coupling_size_MHz": 3.76, "highest_NQR_line_MHz": 1.02}, "O2": {"Vzz_1e21_V_per_m2": 8.61, "asymmetry": 0.29, "Vzz_axis": "at 24° to its shortest bond (to Si)", "isotope": "17O", "quadrupole_coupling_size_MHz": 5.33, "highest_NQR_line_MHz": 1.57}, "O3": {"Vzz_1e21_V_per_m2": 8.93, "asymmetry": 0.18, "Vzz_axis": "at 22° to its shortest bond (to Si)", "isotope": "17O", "quadrupole_coupling_size_MHz": 5.53, "highest_NQR_line_MHz": 1.65}, "O4": {"Vzz_1e21_V_per_m2": 7.47, "asymmetry": 0.57, "Vzz_axis": "at 27° to its shortest bond (to Si)", "isotope": "17O", "quadrupole_coupling_size_MHz": 4.63, "highest_NQR_line_MHz": 1.31}, "O5": {"Vzz_1e21_V_per_m2": 7.86, "asymmetry": 0.5, "Vzz_axis": "at 26° to its shortest bond (to Si)", "isotope": "17O", "quadrupole_coupling_size_MHz": 4.87, "highest_NQR_line_MHz": 1.4}, "O6": {"Vzz_1e21_V_per_m2": 9.17, "asymmetry": 0.3, "Vzz_axis": "at 20° to its shortest bond (to Si)", "isotope": "17O", "quadrupole_coupling_size_MHz": 5.67, "highest_NQR_line_MHz": 1.67}, "O7": {"Vzz_1e21_V_per_m2": 9.44, "asymmetry": 0.15, "Vzz_axis": "at 13° to its shortest bond (to Si)", "isotope": "17O", "quadrupole_coupling_size_MHz": 5.84, "highest_NQR_line_MHz": 1.74}, "O8": {"Vzz_1e21_V_per_m2": 7.37, "asymmetry": 0.62, "Vzz_axis": "at 27° to its shortest bond (to Si)", "isotope": "17O", "quadrupole_coupling_size_MHz": 4.56, "highest_NQR_line_MHz": 1.28}, "O9": {"Vzz_1e21_V_per_m2": 7.67, "asymmetry": 0.43, "Vzz_axis": "at 31° to its shortest bond (to Si)", "isotope": "17O", "quadrupole_coupling_size_MHz": 4.75, "highest_NQR_line_MHz": 1.38}, "O10": {"Vzz_1e21_V_per_m2": 9.56, "asymmetry": 0.14, "Vzz_axis": "at 13° to its shortest bond (to Si)", "isotope": "17O", "quadrupole_coupling_size_MHz": 5.92, "highest_NQR_line_MHz": 1.77}}}, "ground_state": {"method": "r²SCAN+U", "program": "dft", "energy_above_hull_meV_per_atom": 95, "magnetic_order": "ferromagnetic", "kind_of_order_is_decided_in_this_method": false}, "notes_on_the_results": {"notes": ["By Löwdin's projections, O10's p orbital along the axis of Vzz holds 1.59 electrons, and the two across it 1.82 each on average; O6's p orbital along the axis of Vzz holds 1.59 electrons, and the two across it 1.81 each on average; O7's p orbital along the axis of Vzz holds 1.59 electrons, and the two across it 1.82 each on average. These counts move charge from anions to cations, so they compare only between sites with like neighbours, and to about 0.03 electron. In our tests such counts followed large changes of a gradient, but not always those of about 10%.", "Where the asymmetry is near 1, Vzz's sign and axis say little.", "The remaining notes are on the crystal's structure and ground state.", "The magnetic order is undecided, since the lowest states are too close to rank with confidence.", "The electrons with a U may settle in several states, and this is the lowest that a search found in this cell."]}, "run_times": {"this_property": ["r²SCAN+U single point with electric field gradients (30 atoms, 100 k-points, spin-polarised): 55 s on 16 vCPUs (AMD EPYC).", "r²SCAN+U single point (30 atoms, 100 k-points, spin-polarised): 88 s on 16 vCPUs (AMD EPYC).", "Together these used 38 vCPU-minutes."]}}